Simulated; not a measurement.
{"series": "SH on the dangling bonds in a stack of SiO₂ on relaxed Si₀.₂₅Ge₀.₇₅(001)", "what_changes": "the site", "about": "These values are gathered from the members' own records, and the series may have further members that aren't given here. A pair of members is compared in the methods that have both. The methods disagree on it if two put it in opposite orders, each by more than any stated margin, and it's otherwise too close to tell if one is within that margin. Signs are counted likewise. A percentage is null where the mean size is within the margin. Agreement between methods doesn't show that they're right.", "quantities": [{"quantity": "the binding energy against the free atoms or radicals, in eV, with the Fermi level at mid-gap in Si₀.₂₅Ge₀.₇₅", "methods_and_checks": ["Plane-wave PAW DFT, with waves that fade out about a cutoff of 510 eV and end at 561, the one k-point (¼, ¼, ¼) and 0.01 eV of Gaussian smearing. The meta-GGA r²SCAN and the screened hybrid HSE06 each relaxed all the atoms, at a fixed lattice. The learned potential PET-MAD proposed the forms. Each defect is in its lowest held charge, and a group such as OH is whole unless a note says otherwise. A layer's band edges are calculated apart, in the same functional on a k-mesh, and lined up by the potential at its inner atoms. They are the bulk material's, and lack a thin layer's confinement, though a monolayer's are those of the lone sheet. A crystal's have r²SCAN's shift from spin–orbit coupling, which nothing else has, and a glass's lie in the tails of its bands. Against 10 measured activation energies of H₂'s reaction with dangling bonds and of the H's loss, with zero-point terms, HSE06 was 0.35 eV off on average (16% of their size). That missed our marks, but beat predicting no change between like cases. The others' mean misses were: HISS 0.36 eV (17%), r²SCAN 0.39 eV (18%). At the Si and Ge of a channel, its barriers counted from H₂ in the gas were on average 0.33 eV too low (21%), and its energies to free an H atom 0.48 eV too high (18%). Some of the measured barriers count from H₂ dissolved in the oxide, which could move that first error by 0.1 eV (6%) either way. Those are all in Si, SiGe, SiC or SiO₂, and no other material's, passivant's or step's energy was checked. r²SCAN's anharmonic X–H stretches were on average 2.6% from 12 measured ones, some of them on free surfaces. That failed our check, as it did no better between like cases than predicting no change. Against 10 measured levels of dangling bonds at Si and SiC under SiO₂, HSE06 was 0.58 eV off on average (28% of the gap). That failed our check, as it did no better between like cases than predicting no change. On Si its +1/0 levels were on average 0.31 eV too low (28%), and its 0/−1 levels 0.13 eV too high (12%). On SiC those of a C adatom over a second-layer C, which may not be the measured centre, were 2.01 eV too high (62%). Against 46 measured levels of main-group defects in bulk crystals, placed in the middle of such stacks' channels, HSE06 gave a value for 43, and was 0.13 eV off on average (7% of the gap). That missed our marks, but beat predicting no change between like cases. Against 24 measured levels of transition metals placed likewise, HSE06 was 0.18 eV off on average (13% of the gap). That passed our check. Against 9 measured levels in insulators, which are less surely assigned, HSE06 gave a value for 7, and was 0.54 eV off on average (8% of the insulator's calculated gap), mostly too low. That missed our marks, but beat predicting no change between like cases. Against 36 measured valence offsets at insulators, HSE06 was 0.73 eV off on average (36% of their size), mostly too low. That missed our marks, but beat predicting no change between like cases. HSE06's isotropic hyperfine couplings were a median of 22% from 9 measured ones. That missed our marks, but beat predicting no change between like cases. For SiO₂ on relaxed Si₀.₂₅Ge₀.₇₅(001), the HSE06 barrier for electrons from Si₀.₂₅Ge₀.₇₅ into amorphous SiO₂, as a mean over its interfaces, is 0.81 eV (26%) under one laboratory's measurement. On SiO₂ on relaxed Si₀.₂₅Ge₀.₇₅(001): The alloy's order has two planes of pure Ge and two of half Ge in turn, which a trend with depth will follow."], "members": [{"member": "a dangling bond on Ge, backed by two Ge and one Si, at H109, 0.5 Å into the Si₀.₂₅Ge₀.₇₅ from interface 2, relaxed Si₀.₂₅Ge₀.₇₅(001) under SiO₂", "note": "At mid-gap HSE06 has the charge −1 when bare, and 0 with the passivant. The stack was built round an H atom at this site, so a larger passivant may have less room than one that was there as the insulator grew. In HSE06 the passivant isn't only a cap, as it also bonds to other atoms: in charge +2 and +1, Si4. Such a charge's energies aren't those of one bond. With the passivant: In HSE06's charge +1 the defect's rebonding has left Ge5 short of a bond, about 6 Å away and 0.7 Å into the Si₀.₂₅Ge₀.₇₅ from interface 2, relaxed Si₀.₂₅Ge₀.₇₅(001) under SiO₂. In charge +1 an unpaired electron is centred there. A carrier on such an atom counts as staying at the defect, but the place given and the model of the images don't follow it there. ", "HSE06": 1.95, "HISS": 2.17, "r²SCAN": 2.08}, {"member": "a dangling bond on Ge, backed by two Si and one Ge, at H107, 1.4 Å into the Si₀.₂₅Ge₀.₇₅ from interface 1, relaxed Si₀.₂₅Ge₀.₇₅(001) under SiO₂", "note": "The stack was built round an H atom at this site, so a larger passivant may have less room than one that was there as the insulator grew.", "HSE06": 1.97, "HISS": 2.05, "r²SCAN": 2.12}], "agreement": {"margin": 0.05, "all methods": {"on_each_member's_sign": {"agree": 2, "disagree": 0}, "on_each_pair's_order": {"agree": 0, "disagree": 0, "too_close_to_tell": 1}}, "HISS against HSE06": {"on_each_member's_sign": {"agree": 2, "disagree": 0}, "on_each_pair's_order": {"agree": 0, "disagree": 0, "too_close_to_tell": 1}, "mean_difference": 0.15, "mean_absolute_difference_as_percent_of_the_mean_size": 7.7, "mean_absolute_difference_in_changes_between_members_as_percent_of_their_mean_size": null}, "r²SCAN against HSE06": {"on_each_member's_sign": {"agree": 2, "disagree": 0}, "on_each_pair's_order": {"agree": 0, "disagree": 0, "too_close_to_tell": 1}, "mean_difference": 0.14, "mean_absolute_difference_as_percent_of_the_mean_size": 7.1, "mean_absolute_difference_in_changes_between_members_as_percent_of_their_mean_size": null}}}, {"quantity": "the energy that passivation takes up, in eV, with atoms exchanged with their elements and the Fermi level at mid-gap in Si₀.₂₅Ge₀.₇₅", "methods_and_checks": ["Plane-wave PAW DFT, with waves that fade out about a cutoff of 510 eV and end at 561, the one k-point (¼, ¼, ¼) and 0.01 eV of Gaussian smearing. The meta-GGA r²SCAN and the screened hybrid HSE06 each relaxed all the atoms, at a fixed lattice. The learned potential PET-MAD proposed the forms. Each defect is in its lowest held charge, and a group such as OH is whole unless a note says otherwise. A layer's band edges are calculated apart, in the same functional on a k-mesh, and lined up by the potential at its inner atoms. They are the bulk material's, and lack a thin layer's confinement, though a monolayer's are those of the lone sheet. A crystal's have r²SCAN's shift from spin–orbit coupling, which nothing else has, and a glass's lie in the tails of its bands. Against 10 measured activation energies of H₂'s reaction with dangling bonds and of the H's loss, with zero-point terms, HSE06 was 0.35 eV off on average (16% of their size). That missed our marks, but beat predicting no change between like cases. The others' mean misses were: HISS 0.36 eV (17%), r²SCAN 0.39 eV (18%). At the Si and Ge of a channel, its barriers counted from H₂ in the gas were on average 0.33 eV too low (21%), and its energies to free an H atom 0.48 eV too high (18%). Some of the measured barriers count from H₂ dissolved in the oxide, which could move that first error by 0.1 eV (6%) either way. Those are all in Si, SiGe, SiC or SiO₂, and no other material's, passivant's or step's energy was checked. r²SCAN's anharmonic X–H stretches were on average 2.6% from 12 measured ones, some of them on free surfaces. That failed our check, as it did no better between like cases than predicting no change. Against 10 measured levels of dangling bonds at Si and SiC under SiO₂, HSE06 was 0.58 eV off on average (28% of the gap). That failed our check, as it did no better between like cases than predicting no change. On Si its +1/0 levels were on average 0.31 eV too low (28%), and its 0/−1 levels 0.13 eV too high (12%). On SiC those of a C adatom over a second-layer C, which may not be the measured centre, were 2.01 eV too high (62%). Against 46 measured levels of main-group defects in bulk crystals, placed in the middle of such stacks' channels, HSE06 gave a value for 43, and was 0.13 eV off on average (7% of the gap). That missed our marks, but beat predicting no change between like cases. Against 24 measured levels of transition metals placed likewise, HSE06 was 0.18 eV off on average (13% of the gap). That passed our check. Against 9 measured levels in insulators, which are less surely assigned, HSE06 gave a value for 7, and was 0.54 eV off on average (8% of the insulator's calculated gap), mostly too low. That missed our marks, but beat predicting no change between like cases. Against 36 measured valence offsets at insulators, HSE06 was 0.73 eV off on average (36% of their size), mostly too low. That missed our marks, but beat predicting no change between like cases. HSE06's isotropic hyperfine couplings were a median of 22% from 9 measured ones. That missed our marks, but beat predicting no change between like cases. For SiO₂ on relaxed Si₀.₂₅Ge₀.₇₅(001), the HSE06 barrier for electrons from Si₀.₂₅Ge₀.₇₅ into amorphous SiO₂, as a mean over its interfaces, is 0.81 eV (26%) under one laboratory's measurement. On SiO₂ on relaxed Si₀.₂₅Ge₀.₇₅(001): The alloy's order has two planes of pure Ge and two of half Ge in turn, which a trend with depth will follow."], "members": [{"member": "a dangling bond on Ge, backed by two Ge and one Si, at H109, 0.5 Å into the Si₀.₂₅Ge₀.₇₅ from interface 2, relaxed Si₀.₂₅Ge₀.₇₅(001) under SiO₂", "note": "At mid-gap HSE06 has the charge −1 when bare, and 0 with the passivant. The stack was built round an H atom at this site, so a larger passivant may have less room than one that was there as the insulator grew. In HSE06 the passivant isn't only a cap, as it also bonds to other atoms: in charge +2 and +1, Si4. Such a charge's energies aren't those of one bond. With the passivant: In HSE06's charge +1 the defect's rebonding has left Ge5 short of a bond, about 6 Å away and 0.7 Å into the Si₀.₂₅Ge₀.₇₅ from interface 2, relaxed Si₀.₂₅Ge₀.₇₅(001) under SiO₂. In charge +1 an unpaired electron is centred there. A carrier on such an atom counts as staying at the defect, but the place given and the model of the images don't follow it there. ", "HSE06": -0.61, "HISS": -0.94, "r²SCAN": -0.63}, {"member": "a dangling bond on Ge, backed by two Si and one Ge, at H107, 1.4 Å into the Si₀.₂₅Ge₀.₇₅ from interface 1, relaxed Si₀.₂₅Ge₀.₇₅(001) under SiO₂", "note": "The stack was built round an H atom at this site, so a larger passivant may have less room than one that was there as the insulator grew.", "HSE06": -0.62, "HISS": -0.82, "r²SCAN": -0.68}], "agreement": {"margin": 0.05, "all methods": {"on_each_member's_sign": {"agree": 2, "disagree": 0}, "on_each_pair's_order": {"agree": 0, "disagree": 0, "too_close_to_tell": 1}}, "HISS against HSE06": {"on_each_member's_sign": {"agree": 2, "disagree": 0}, "on_each_pair's_order": {"agree": 0, "disagree": 0, "too_close_to_tell": 1}, "mean_difference": -0.265, "mean_absolute_difference_as_percent_of_the_mean_size": 43.1, "mean_absolute_difference_in_changes_between_members_as_percent_of_their_mean_size": null}, "r²SCAN against HSE06": {"on_each_member's_sign": {"agree": 2, "disagree": 0}, "on_each_pair's_order": {"agree": 0, "disagree": 0, "too_close_to_tell": 1}, "mean_difference": -0.04, "mean_absolute_difference_as_percent_of_the_mean_size": 6.5, "mean_absolute_difference_in_changes_between_members_as_percent_of_their_mean_size": null}}}]}